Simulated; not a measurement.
{"formula": "Ba2RuPdGa6", "space_group": "R-3m", "property": "electric field gradients and quadrupole couplings", "method": {"name": "r²SCAN", "program": "our DFT code", "known_error": "In our tests on 74 crystals, 83 quadrupole couplings of various elements lay typically 10% from the measured ones, and within 25% four times in five, though small ones can be far off."}, "notes": ["The gradients are for atoms at rest. Vzz is the tensor's principal value of largest size. A coupling is the size of eQVzz/h, for the isotope's tabulated quadrupole moment Q (Stone, IAEA, INDC(NDS)-0833, 2021).", "The gradient at Pd is what is left of large parts that cancel. In our repeats of gradients over 0.3 × 10²¹ V/m² that passed our other checks, our DFT code's and VASP's sizes differed by over a quarter at 3 of 36 sites of Pd and 12 of 55 of Pt."], "caution": "Some of these results are doubtful; see the notes after them.", "values": {"sites": {"Ba": {"Vzz_1e21_V_per_m2": -7.91, "asymmetry": 0.0, "isotope": "137Ba", "quadrupole_coupling_size_MHz": 45.1, "highest_NQR_line_MHz": 22.6}, "Ru": {"Vzz_1e21_V_per_m2": -0.03}, "Pd": {"Vzz_1e21_V_per_m2": 3.84, "asymmetry": 0.0, "isotope": "105Pd", "quadrupole_coupling_size_MHz": 61.3, "highest_NQR_line_MHz": 18.4}, "Ga": {"Vzz_1e21_V_per_m2": -10.7, "asymmetry": 0.33, "Vzz_axis": "towards a neighbouring Ru", "isotope": "69Ga", "quadrupole_coupling_size_MHz": 44.2, "highest_NQR_line_MHz": 22.5}}}, "structure": {"cell": {"a": 6.612, "c": 17.692}, "sites": [["Ba", "6c", 0, 0, 0.2104], ["Ru", "3a", 0, 0, 0], ["Pd", "3b", 0, 0, 0.5], ["Ga", "18h", 0.1374, 0.8626, 0.6127]], "relaxed_in": "r²SCAN", "starting_structure": "a calculated one from the Alexandria database"}, "ground_state": {"method": "r²SCAN", "program": "our DFT code", "energy_above_hull_meV_per_atom": 50, "magnetic_order": "none"}, "notes_on_the_results": {"notes": ["By Löwdin's projections, Ga's p orbital along the axis of Vzz holds 0.77 electrons, and the two across it 0.64 each on average. These counts move charge from anions to cations, so they compare only between sites with like neighbours, and to about 0.03 electron. In our tests an imbalance of under 0.2 electron followed the gradient poorly.", "At Ba, Ru and Pd, a coarser mesh of k-points may change the gradient by up to a quarter, or by 0.04 × 10²¹ V/m² where it is small.", "At Ru the asymmetry comes out as 0.00, and 101Ru's coupling and highest NQR line as 0.381 and 0.114 MHz. Only Vzz is given as a value, and it shows only that the gradient is near zero, since in a metal so small a one may be mostly the k-mesh's noise."]}, "run_times": {"this_property": ["Our DFT code, r²SCAN single point with electric field gradients, 2 runs (10 atoms): 11 s (1,024 k-points) and 20 s (2,000 k-points) on 16 vCPUs (AMD EPYC).", "Our DFT code, r²SCAN single point (10 atoms, 432 k-points): 26 s on 4 vCPUs (AMD EPYC).", "Together these used 10 vCPU-minutes."]}}